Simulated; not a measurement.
{"formula": "MnSe2", "space_group": "Pa-3", "property": "the band gap in LAK, TASK, mTASK or HLE17, semilocal stand-ins for a hybrid", "method": {"name": "a meta-GGA made for gaps, starting from the crystal as relaxed in r²SCAN", "program": "VASP 6.6.1", "settings": {"functional": "HLE17"}, "run_in": "HLE17", "in_general": "Each meta-GGA is self-consistent on the ground state's structure and magnetic order, without spin–orbit coupling. In our tests against measured gaps, mean errors for s–p semiconductors and wide-gap insulators were: TASK +0.1 and −0.5 eV, mTASK +0.4 and +0.5, LAK −0.2 and −2.4, HLE17 −0.3 and −1.7, and r²SCAN −0.6 and −2.5. All were low for oxides with empty d shells, and TASK averaged −0.7 in oxides and fluorides. VASP gives the levels, and our own scripts find the band edges. Any check in GPAW calls Libxc through a wrapper of our own for LAK and HLE17, and makes some of its PAW files afresh.", "caveats": ["HLE17's authors scaled its exchange and correlation empirically, partly to match semiconductors' measured band gaps, and this crystal may have been among those used."]}, "values": {"band_gap_in_HLE17_in_eV": 1.26, "excess_of_the_least_direct_gap_over_the_band_gap_in_HLE17_in_eV": 0.15}, "structure": {"cell": {"a": 6.407}, "sites": [["Mn", "4a", 0, 0, 0], ["Se", "8c", 0.3924, 0.3924, 0.3924]], "relaxed_in": "r²SCAN", "starting_structure": "a measured one from the Crystallography Open Database"}, "notes_on_the_results": {"notes": ["Band gap in HLE17, by VASP, on the structure and in the magnetic order that r²SCAN gave: 1.26 eV, indirect. The least direct gap is 1.40 eV. That is in the zone of the magnetic cell, which is twice as large as the crystal's primitive cell and folds its bands.", "Band gap in r²SCAN itself, by our DFT code in the ground state: 0.77 eV, indirect.", "Moments within atomic spheres in HLE17: Mn 4.49 μB (r²SCAN has 4.34)."]}, "run_times": {"this_calculation": ["VASP, HLE17 ground state and band-edge search, including its r²SCAN start (24 atoms, 48 k-points, spin-polarised): 2.3 h on 16 vCPUs (AMD EPYC)."]}}